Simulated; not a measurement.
{"formula": "Ca2GeO4", "space_group": "I4/mmm", "property": "point defect", "of": {"defect": "interstitial H"}, "method": {"name": "DD-RSH-CAM supercell at one k-point, with the atoms held where r²SCAN left them after a search in PBEsol, and corrected for its size", "program": "VASP 6.6.1, with our DFT code for the band gap and the permittivities, and pydefect 0.10.1 for the correction", "known_error": "Hydrogen's levels were 0.13 eV from measured ones on average in eight semiconductors, though in wide gaps it came out deep where a shallow state is also seen."}, "notes": ["Charges from +1 to −1 were calculated, in a supercell of 63 atoms whose images lie 9.8 Å apart. There, at one mean-value k-point, away from Γ, VASP relaxed twelve defect structures with PBEsol, and then, with r²SCAN, the best at each charge that the defect held. A relaxation stops, often at its first step in the second functional, once it is predicted to gain under 4 meV more in the first or 8 meV in the second, and that gain is counted. One that runs out of steps may have up to 50 meV left. The size correction (after Kumagai and Oba) uses a static permittivity of 12 to 25 by axis.", "VASP then ran DD-RSH-CAM on four of the defect's structures and on the perfect cell, with the atoms held. Those are the states that were stable in r²SCAN or might become so, and the hybrid hasn't tested any other charge. The valence-band top is the perfect cell's highest level, moved by r²SCAN's step from its k-point to the true top, and the gap of 6.6 eV is DD-RSH-CAM's by our DFT code. DD-RSH-CAM's share of exact exchange falls from 100% at short range to 27% at long range, which is the inverse of the crystal's electronic permittivity, and is half way between at 0.3 Å.", "Only its likeliest places were calculated, so a lower one may have been missed. Only the nearest neighbours are listed, so longer bonds may be left out.", "In our tests on nine oxides of Zn, Cd or main-group metals, DD-RSH-CAM's gap was always wider than the measured one, by 0.7 eV on average. So this gap may be too wide, and levels may lie nearer one edge or both than is given.", "The remaining notes are on the crystal's structure and ground state.", "A real form can lie above another if it is made at high pressure or temperature. DFT can also misrank two forms, as r²SCAN puts rutile above anatase, and hcp Co above bcc.", "The gap in r²SCAN is typically 20 to 30% too narrow, by our tests."], "values": {"host_band_gap_eV": 6.64, "stable_charges": [1, -1], "transition_levels": [{"charges": "+1/-1", "above_valence_band_eV": 4.64, "below_conduction_band_eV": 2.01}]}, "structure": {"cell": {"a": 3.73, "c": 11.706}, "sites": [["Ca", "4e", 0, 0, 0.3543], ["Ge", "2a", 0, 0, 0], ["O", "4c", 0, 0.5, 0], ["O", "4e", 0, 0, 0.1614]], "relaxed_in": "r²SCAN", "starting_structure": "a calculated one from the Materials Project"}, "ground_state": {"method": "r²SCAN", "program": "our DFT code", "energy_above_hull_meV_per_atom": 99, "magnetic_order": "none"}, "notes_on_the_results": {"notes": ["As the Fermi level rises through the gap, the defect's charge goes from +1 to −1. (+1/−1) lies 4.64 eV above the valence-band top and 2.01 eV below the conduction-band bottom. It takes more than one electron at once (negative U), and there the charge 0 lies 1.35 eV higher.", "Counting from the valence-band top, the study from r²SCAN's energies, in HSE06's gap of 5.1 eV, has (+1/−1) at 3.47 eV. That puts (+1/−1) 1.61 eV below HSE06's conduction-band bottom.", "At a charge of +1, it has 1 O at 0.96 Å. At a charge of −1, it has 4 Ca at 2.18 Å and 4 O at 2.47 Å.", "The remaining notes are on the crystal's structure and ground state.", "The crystal lies 99 meV per atom above another structure of this formula, a measured one (COD 2104154) in space group Pnma."]}, "run_times": {"this_property": ["Our DFT code, r²SCAN DFPT permittivity and Born charges with their ground state (7 atoms, 100 k-points, further k-points of its own for the field's response): 10 s on 4 vCPUs (AMD EPYC).", "Our DFT code, RPA@r²SCAN dielectric matrix at one q-point with its ground state (7 atoms, 9 k-points, 731 empty bands, 150 eV screening cutoff): 8 s on 4 vCPUs (AMD EPYC).", "Our DFT code, DD-RSH-CAM single point (7 atoms, 75 k-points): 11 s on 16 vCPUs (AMD EPYC).", "Our DFT code, DD-RSH-CAM's screened stand-in single point with band energies (7 atoms, 75 k-points, bands at 3 k-points): 21 s on 16 vCPUs (AMD EPYC).", "Our DFT code, r²SCAN single point (7 atoms, 100 k-points): 5 s on 4 vCPUs (AMD EPYC).", "Our DFT code, HSE06 single point with band energies (7 atoms, 75 k-points, bands at 3 k-points): 16 s on 16 vCPUs (AMD EPYC).", "Our DFT code, r²SCAN single point with band energies (7 atoms, 243 k-points, bands at 4 k-points): 4 s on 4 vCPUs (AMD EPYC).", "Our DFT code, r²SCAN DFPT Γ-point phonons, permittivity and Born charges with their ground state (7 atoms, 100 k-points, further k-points of its own for the field's response): 20 s on 4 vCPUs (AMD EPYC).", "pydefect, finite-size charge corrections, 20 runs: 2 to 3 s each on 4 vCPUs (AMD EPYC), summing to 52 s.", "Its runs, timed or not, include those on the perfect crystal, and the semilocal search for the defect's structures."]}}